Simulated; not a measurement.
{"formula": "Ni2Si", "space_group": "P6_3/mmc", "property": "Bader charges", "method": {"name": "r²SCAN, with Bader's analysis of the density", "program": "our DFT code", "known_error": "In our tests on over 100 crystals, our DFT code's and VASP's mean charges of an element differed by 0.01 e in the median, and by about 0.3 e at most, in perchlorates, where our DFT code's match a calculation with all the electrons."}, "notes": ["Sites are numbered by element in the order of the structure's list, and are given only where an element's atoms differ by 0.05 e or more.", "A Bader charge is not an oxidation state: in a salt it's usually smaller, and in an alloy it also counts how the atoms share the space.", "Our own script averages the atoms' charges, and gives any maximum of the density on a bond between two like atoms of a non-metal or metalloid to those atoms.", "Electrons between the atoms, as in an electride, count as an atom's unless the density has a maximum there.", "The remaining notes are on the crystal's structure and ground state.", "A real form can lie above another if it is made at high pressure or temperature. DFT can also misrank two forms, as r²SCAN puts rutile above anatase, and hcp Co above bcc."], "structure": {"cell": {"a": 3.87, "c": 4.926}, "sites": [["Ni", "2a", 0, 0, 0], ["Ni", "2c", "1/3", "2/3", 0.25], ["Si", "2d", "1/3", "2/3", 0.75]], "relaxed_in": "r²SCAN", "starting_structure": "a calculated one from the Materials Project"}, "values": {"mean_charges_e": {"Ni": -0.3, "Si": 0.6}, "charges_of_unlike_sites_e": {"Ni1": -0.02, "Ni2": -0.58}, "mean_basin_volumes_Å3": {"Ni": 10.8, "Si": 10.4}}, "ground_state": {"method": "r²SCAN", "program": "our DFT code", "energy_above_hull_meV_per_atom": 50, "magnetic_order": "none"}, "notes_on_the_results": {"notes": ["The remaining notes are on the crystal's structure and ground state.", "The crystal lies 50 meV per atom above another structure of this formula, a measured one (COD 2310985) in space group Pnma."]}, "run_times": {"this_property": ["Our DFT code, r²SCAN single point with Bader charges (6 atoms, 1,690 k-points): 13 s on 4 vCPUs (AMD EPYC)."]}}